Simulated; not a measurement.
{"formula": "Sc3Mg3In2", "space_group": "Amm2", "property": "magnetic ground state among collinear orders", "method": {"name": "r²SCAN", "program": "dft", "known_error": "On metals with no moment on V to Ni or in an f shell in our tests, it told rightly whether a magnet has a net moment or is an antiferromagnet in 4 of 7, gave moments to 7 of 18 that have no magnetic order, and made weak magnets' moments several times too large. Its competing phases and elements may have used any of our builds. Put on one zero, their energies agreed within 0.13 meV per atom in nine of ten, but about one magnetic run in fifty ended in another state."}, "notes": ["The moments are spins alone, and a site's is that within a sphere whose radius is about 0.4 of its atom's shortest bond.", "A label such as Sc1 counts that element's sites, in the structure's order."], "caution": "Some of these results are doubtful; see the notes after them.", "structure": {"cell": {"a": 5.05, "b": 6.421, "c": 11.128}, "sites": [["Sc", "2a", 0, 0, 0], ["Sc", "4e", 0.5, 0.2515, 0.4155], ["Mg", "2b", 0.5, 0, 0.6616], ["Mg", "4d", 0, 0.2461, 0.747], ["In", "2a", 0, 0, 0.4885], ["In", "2b", 0.5, 0, 0.1643]], "relaxed_in": "r²SCAN", "starting_structure": "a calculated one from the Open Quantum Materials Database"}, "values": {"magnetic_order": "antiferromagnetic", "kind_of_order_is_decided_in_this_method": true, "net_moment_μB_per_formula_unit": 0.0, "site_moments_μB": {"Sc1": [0.43, -0.43], "Sc2": [0.37, -0.37], "In1": [0.05, -0.05]}, "list_of_orders": [{"order": "the ground state's order (spins opposed in all of the Sc2–Sc2 pairs at 5.49 Å)", "energy_meV_per_magnetic_atom": -8.4}, {"order": "no moments", "energy_meV_per_magnetic_atom": 0}]}, "ground_state": {"method": "r²SCAN", "program": "dft", "energy_above_hull_meV_per_atom": 84}, "notes_on_the_results": {"notes": ["By their coarse meshes of k-points, the list's energies can be several meV off.", "Another structure of this formula, one from OQMD in space group Pm, lies 59 meV per atom below the crystal.", "Spins are parallel out to 5.05 Å, and opposed in all of the Sc1–Sc2 pairs at 5.51 Å and in none at 5.53 Å. The spins form (001) layers 0.9 to 4.6 Å apart, two up and two down. Only some starts reach its moments, and DFT often gives such a metal moments that the real one lacks, so this one's may not be real.", "This is the lowest state found from 13 collinear starts. The list's distances and energies, per Sc, are from rougher runs with fewer k-points, on the structure relaxed from parallel spins. With the two compared states relaxed and with the full k-points, this state lies 11.2 meV per Sc below the state without moments."]}}